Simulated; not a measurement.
{"formula": "B6H10", "space_group": "Cmc2_1", "property": "orbital make-up of the electronic states", "method": {"name": "r²SCAN+rVV10, with Löwdin's projections of the states", "program": "our DFT code", "known_error": "In our tests on 61 crystals, our DFT code and VASP agreed within 0.05 eV on a centre and 1 point on a share nine times in ten, but another choice of orbitals often changes a share by 10 to 60% of itself, and typically moves a centre by 0.1 eV, or by 0.3 for an early metal's d and 0.7 for a metal's p."}, "notes": ["Our DFT code projects the states on free atoms' orbitals, made orthogonal by Löwdin's method, and our own script averages over energy, so counts and shares are approximate.", "A shell's centre is the mean energy of the middle 80% of its filled states, over all its element's atoms, and its marks are the means around their 10% and 90% points. Its count includes its share of the bonds, so a formally empty shell has one too.", "Energies are from the valence-band top, and states are counted down to −12 eV, or −17 for B 2p. A shell may have gaps between its marks, so its centre is a mean and needn't be a level. Weight in a distant band can pull a mark far out, and the centre too.", "The shares of the highest filled and the lowest empty state are means over any states that are degenerate with them. Those within 0.3 eV can differ, since a flatter band nearby can outweigh that state.", "The rest of the states lies in shells that aren't named, such as most elements' outer s, or in no orbital, as between the atoms.", "The remaining notes are on the crystal's structure and ground state.", "A real form can lie above another if it is made at high pressure or temperature. DFT can also misrank two forms, as r²SCAN puts rutile above anatase, and hcp Co above bcc.", "In a crystal of molecules, the gap in r²SCAN+rVV10 was typically 35 to 45% narrower than by G₀W₀ in our tests."], "structure": {"cell": {"a": 7.489, "b": 9.012, "c": 8.327}, "sites": [["B", "4a", 0, 0.1931, 0], ["B", "4a", 0, 0.2526, 0.1992], ["B", "8b", 0.1094, 0.4302, 0.2022], ["B", "8b", 0.188, 0.2892, 0.0803], ["H", "4a", 0, 0.0699, 0.9506], ["H", "4a", 0, 0.1671, 0.3076], ["H", "8b", 0.1267, 0.2663, 0.9272], ["H", "8b", 0.1653, 0.2601, 0.5777], ["H", "8b", 0.1795, 0.4357, 0.0558], ["H", "8b", 0.2153, 0.4769, 0.2954]], "relaxed_in": "r²SCAN+rVV10", "starting_structure": "a calculated one from the Materials Project"}, "values": {"filled_shells": {"B 2p": {"electrons_per_atom": 2.4, "centre_eV": -3.85, "lower_mark_eV": -9.2, "upper_mark_eV": -0.9}, "H 1s": {"electrons_per_atom": 0.8, "centre_eV": -4.18, "lower_mark_eV": -8.8, "upper_mark_eV": -2.1}}, "shares_within_0.3_eV_of_the_valence_band_top_percent": {"B 2p": 87, "H 1s": 9, "the rest": 4}, "shares_within_0.3_eV_of_the_conduction_band_bottom_percent": {"B 2p": 79, "H 1s": 14, "the rest": 7}, "shares_of_the_highest_filled_state_percent": {"B 2p": 88, "H 1s": 9, "the rest": 4}, "shares_of_the_lowest_empty_state_percent": {"B 2p": 75, "H 1s": 19, "the rest": 6}}, "ground_state": {"method": "r²SCAN+rVV10", "program": "our DFT code", "energy_above_hull_meV_per_atom": 47, "magnetic_order": "none"}, "notes_on_the_results": {"notes": ["The remaining notes are on the crystal's structure and ground state.", "Another structure of this formula, one from the Materials Project in space group P2_1/c, made of separate B₉H₁₅ molecules, lies 29 meV per atom below the crystal."]}, "run_times": {"this_property": ["Our DFT code, r²SCAN+rVV10 single point with density of states (32 atoms, 75 k-points, 700-point k-mesh for the density of states): 24 s on 16 vCPUs (AMD EPYC)."]}}